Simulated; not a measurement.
{"formula": "GaN", "space_group": "P6_3mc", "property": "the optical frequencies, with the atoms that move in each", "method": {"name": "lattice dynamics at Γ, starting from the crystal as relaxed in HSE06+D3", "program": "our DFT code", "run_in": "HSE06+D3", "as_run": ["Our DFT code calculated the vibrations at Γ by perturbation theory in HSE06+D3, for the relaxed crystal."], "in_general": "The harmonic frequencies at the zone centre of the primitive cell are calculated in the ground state's own method and magnetic order, for a metal or an insulator. They leave out the longitudinal shift, anharmonicity and the rest of the zone, so they can't show that a crystal is stable. Against 15 or more crystals' measurements, r²SCAN's and HSE06's highest frequency was typically 2 or 3% off, more if soft. Our DFT code gives the force constants, or VASP the forces on displaced atoms, from which our own scripts take them. The scripts impose the crystal's symmetry and the acoustic sum rule, and find the modes."}, "notes": ["Our DFT code calculated the vibrations at Γ by perturbation theory in HSE06+D3, for the relaxed crystal."], "structure": {"cell": {"a": 3.161, "c": 5.14}, "sites": [["Ga", "2b", "1/3", "2/3", 0], ["N", "2b", "1/3", "2/3", 0.3773]], "relaxed_in": "HSE06+D3", "starting_structure": "a calculated one from the Materials Project"}, "values": {"lowest_optical_vibration_at_Γ_in_cm⁻¹": 144, "highest_vibration_at_Γ_without_the_longitudinal_shift_in_cm⁻¹": 727}, "notes_on_the_results": {"notes": ["Optical vibrations at Γ in cm⁻¹, each with the element that has the largest share of its kinetic energy: 144 (×2, 88% Ga), 345 (100% Ga), 551 (83% N), 577 (×2, 83% N), 589 (×2, 88% N), 727 (100% N). In a polar crystal these are the transverse frequencies.", "Each element's frequency in cm⁻¹, if one of its atoms moved in every primitive cell, all in step, with the other atoms held, as a root mean square over sites and directions: Ga 259 and N 570. That leaves out the forces between an atom and its own copies, the nearest 3.2 Å away, so an atom that moved alone could be far faster. The root mean square of all the frequencies at Γ, with the three acoustic ones as zero, is 443 cm⁻¹."]}, "run_times": {"this_calculation": ["Our DFT code, HSE06+D3 DFPT Γ-point phonons with their ground state (4 atoms, 486 k-points): 90 s on 16 vCPUs (Intel Xeon)."]}}